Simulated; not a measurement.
{"material": "amorphous SiO₂/largely crystalline HfO₂ with an oxide layer of 50% Sc and 50% V", "family": "dipole layers between amorphous silica and largely crystalline hafnia", "design": {"dopant": "Sc", "codopant": "V", "share": 50}, "added_cations_1e14_per_cm2": {"Sc": 3.63, "V": 3.63}, "method": "Learned potentials made this structure. NEP89 quenched the two films, and PET-MAD relaxed them, and then, with every mass set to 25 u, melted the middle of the stack at 5000 K, held it at 3200 K for 4.5 ps, cooled it to 1400 K in 9 ps and then to 100 K, and relaxed it. r²SCAN at 500 eV (PAW, Γ point, dipole correction) then relaxed it for up to 12 steps, towards 0.12 eV/Å. Atoms tagged 0 stayed where the potentials put them, and those tagged 2 moved as one body. The undoped stacks' and crystalline oxides' values were calculated beforehand in the DFT code, with the same PAW files. A threshold shift is the vacuum step of a blank, which is the same stack with a layer of HfO₂, less this stack's.", "check_against_measurements": "This method missed its check: for six elements, differences between mean shifts were 0.32 V off, where 0.25 was allowed and predicting no change gives 0.44. That supports a large change's direction, and not its size. The other quantities are unchecked. Measured with Sc alone, in other stacks: −0.05 V for a whole film of its oxide, with fixed charge taken out (Adachi et al., ECS Transactions 11(4), 157, 2007). No measured shift was compared for V.", "limits": "There is no silicon channel, gate metal or fixed charge, and the layer was put at the interface by hand. The potentials have no explicit long-range electrostatics. PET-MAD's energies favour large dipoles more than r²SCAN's do, so it probably exaggerates differences between layers. The slab's free faces can set its gap. The melt's height is fixed by an assumed volume for each oxide, which the added thickness mostly repeats.", "note": "This is one small glass. Its step scatters from glass to glass by 0.6 to 1.2 V, depending on the layer, so only the mean of many is a prediction. A state's shares are as the DFT code divides it among the atoms, and another division would give other shares.", "zero_of_the_shifts": "The blank only adds HfO₂ to HfO₂, which should shift nothing, yet its vacuum step lies 0.26 ± 0.05 V from that of the stack with no layer, for an unknown cause. So the zero of these shifts is unsure by about that much, and those from the blank were mostly more negative than the measured ones. This layer's mean shift is negative from the blank and positive from the stack with no layer, so the calculation doesn't show which way it moves a threshold.", "threshold_shift_of_all_cells_V": {"mean": -0.174, "standard_error": 0.071, "cells": 126, "mean_from_the_stack_with_no_layer": 0.092}, "r2SCAN": {"vacuum_step_hafnia_less_silica_eV": -1.264, "slab_gap_eV": 2.107, "highest_filled_state_shares": {"O": 0.93, "Si": 0.0, "Hf": 0.06, "Sc": 0.01, "V": 0.0}, "lowest_empty_state_shares": {"O": 0.25, "Si": 0.01, "Hf": 0.02, "Sc": 0.0, "V": 0.72}, "threshold_shift_V": -0.558, "largest_force_left_eV_per_angstrom": 0.1, "dopants": {"Sc": {"effective_coordination_number": 5.16, "oxygen_bond_angstrom": 2.102, "share_of_its_oxygens_on_Si": 0.17, "share_of_its_oxygens_on_Hf": 0.72}, "V": {"effective_coordination_number": 3.83, "oxygen_bond_angstrom": 1.727, "share_of_its_oxygens_on_Si": 0.56, "share_of_its_oxygens_on_Hf": 0.12}}, "Si_O_Si_bridges": 41, "oxygens_on_one_Si": 14, "O_O_bonds": 0}, "structure_from_the_learned_potentials": {"cell_angstrom": [10.5, 10.5, 29.0], "elements": "O O Si O O O O O O Si Si Si Si O O Si O Si O O O Si Si O O Si O O Si O O O O Si O Si Si O O Si O O O O O O O O Si O O O Si O O O O Si Si Si Si O Si Si O O O O O Si O O Hf O O Hf O Hf Hf O O O Hf Hf O O Hf O Hf O Hf O O O Hf O Hf O O O O O Hf O O O O O O O O O O O O O O O O Hf O O Hf Hf O O O Hf O O Hf Hf O O O Hf O O Hf Hf O Hf Hf Hf Sc O V Sc O O O Sc O O O O O V O O O O O V O V Sc O", "tags": "110010010100100011101110111010101001111001101001011001010110000100111010212121212121211122222212111112212222111211112111111211222211222212212122111111111111111111111111", "positions_angstrom": [[8.134, 3.467, 13.928], [4.224, 8.674, 9.7], [0.344, 5.976, 6.088], [9.718, 9.804, 5.277], [1.143, 2.797, 12.956], [4.152, 6.838, 7.775], [7.251, 0.693, 5.161], [9.143, 4.337, 11.343], [0.529, 8.757, 7.395], [6.787, 9.71, 11.285], [0.458, 9.596, 8.768], [3.5, 6.407, 6.348], [3.187, 5.163, 11.161], [6.832, 5.11, 6.638], [0.654, 3.058, 7.82], [5.507, 4.121, 6.507], [6.798, 10.232, 9.721], [9.388, 8.387, 11.032], [7.937, 5.52, 9.043], [6.113, 8.684, 7.781], [2.998, 2.132, 8.48], [4.089, 3.183, 9.106], [8.166, 5.467, 10.639], [4.323, 5.068, 5.891], [0.31, 8.334, 11.834], [1.593, 9.276, 11.484], [4.461, 9.889, 17.538], [5.189, 3.599, 8.015], [1.396, 2.002, 8.792], [5.562, 2.706, 5.635], [7.886, 2.051, 11.418], [8.28, 10.356, 7.364], [6.204, 0.109, 12.54], [6.818, 10.139, 8.048], [4.544, 0.043, 5.245], [1.78, 1.711, 11.906], [0.928, 10.072, 16.379], [5.838, 8.381, 11.546], [9.648, 9.018, 9.55], [5.759, 1.071, 5.798], [3.595, 9.379, 7.395], [6.812, 4.833, 11.331], [4.924, 2.558, 10.358], [9.48, 6.137, 7.018], [8.755, 2.002, 18.52], [8.721, 3.647, 7.368], [3.735, 7.748, 5.386], [1.655, 9.366, 9.857], [0.486, 8.895, 5.761], [1.333, 2.203, 10.416], [8.727, 6.923, 11.025], [1.92, 6.02, 6.566], [4.563, 8.34, 8.199], [3.863, 4.15, 12.204], [1.916, 9.595, 5.316], [3.223, 4.466, 9.692], [0.292, 7.362, 5.192], [4.291, 8.089, 11.181], [4.572, 2.718, 11.934], [8.717, 0.44, 5.893], [3.476, 9.358, 5.767], [0.119, 4.393, 5.61], [10.071, 3.192, 6.604], [9.01, 4.364, 14.988], [9.642, 1.796, 5.891], [0.574, 0.648, 8.392], [1.24, 0.217, 12.146], [3.381, 1.632, 12.202], [5.817, 2.773, 12.955], [8.234, 5.179, 7.505], [8.301, 9.352, 11.724], [5.866, 0.78, 7.394], [6.661, 5.949, 22.312], [4.017, 6.518, 11.16], [4.912, 7.063, 22.021], [6.607, 5.645, 16.969], [6.66, 4.576, 23.784], [4.904, 6.952, 19.388], [1.414, 3.286, 23.412], [9.634, 6.981, 17.466], [3.163, 4.577, 23.783], [6.1, 8.569, 19.491], [8.412, 8.536, 23.408], [4.927, 3.415, 19.735], [1.415, 9.791, 21.826], [9.434, 8.602, 19.712], [8.609, 3.814, 19.772], [0.173, 3.384, 19.596], [3.161, 5.949, 22.31], [3.162, 9.826, 23.784], [10.162, 0.703, 22.308], [10.162, 4.579, 23.785], [3.162, 2.136, 23.839], [6.662, 7.386, 23.837], [1.49, 5.062, 19.601], [1.414, 4.54, 21.828], [3.701, 1.212, 16.859], [3.32, 5.857, 20.234], [6.802, 3.168, 20.19], [4.722, 1.708, 18.639], [7.267, 7.442, 17.48], [8.41, 4.541, 21.829], [8.412, 3.285, 23.412], [3.999, 2.983, 16.025], [10.162, 2.138, 23.836], [3.161, 7.385, 23.835], [4.912, 1.814, 22.022], [10.162, 7.389, 23.836], [1.31, 7.165, 19.216], [2.438, 10.268, 15.79], [1.256, 9.387, 17.904], [8.41, 9.79, 21.824], [10.42, 0.554, 20.149], [9.88, 5.705, 20.147], [5.466, 4.913, 15.493], [5.147, 4.747, 18.315], [8.412, 7.065, 22.021], [8.393, 10.126, 17.577], [7.416, 1.99, 16.123], [8.525, 10.391, 19.525], [10.292, 4.984, 14.157], [3.505, 8.507, 19.759], [1.572, 9.019, 19.867], [6.662, 0.7, 22.312], [1.805, 5.225, 17.612], [2.803, 3.361, 19.836], [10.161, 9.829, 23.778], [1.413, 8.536, 23.408], [4.912, 9.787, 21.827], [1.414, 1.817, 22.021], [8.44, 6.963, 19.204], [1.505, 1.874, 19.537], [4.913, 4.538, 21.826], [6.663, 2.136, 23.838], [6.663, 9.827, 23.783], [4.912, 8.533, 23.411], [8.026, 4.931, 18.286], [8.412, 1.817, 22.021], [3.162, 0.7, 22.312], [1.041, 7.203, 17.214], [1.412, 7.066, 22.02], [4.908, 10.158, 19.528], [10.161, 5.951, 22.312], [4.913, 3.285, 23.41], [5.772, 2.952, 14.989], [4.706, 6.912, 17.325], [7.748, 3.445, 12.139], [3.545, 5.135, 16.35], [9.572, 3.329, 16.154], [3.049, 8.77, 12.001], [4.935, 8.769, 14.431], [3.927, 8.504, 16.142], [1.696, 5.37, 11.858], [5.23, 0.845, 15.146], [1.941, 1.585, 17.692], [10.325, 0.77, 16.236], [2.579, 7.087, 15.898], [1.274, 4.505, 13.361], [2.897, 0.425, 20.195], [8.1, 5.525, 15.568], [2.403, 4.716, 14.501], [6.691, 6.172, 20.19], [6.708, 0.482, 20.204], [8.92, 1.798, 16.803], [0.146, 8.731, 15.83], [5.991, 10.066, 14.241], [8.591, 8.568, 16.39], [7.427, 9.515, 14.917]]}, "structure_after_r2SCAN": {"cell_angstrom": [10.5, 10.5, 29.0], "elements": "O O Si O O O O O O Si Si Si Si O O Si O Si O O O Si Si O O Si O O Si O O O O Si O Si Si O O Si O O O O O O O O Si O O O Si O O O O Si Si Si Si O Si Si O O O O O Si O O Hf O O Hf O Hf Hf O O O Hf Hf O O Hf O Hf O Hf O O O Hf O Hf O O O O O Hf O O O O O O O O O O O O O O O O Hf O O Hf Hf O O O Hf O O Hf Hf O O O Hf O O Hf Hf O Hf Hf Hf Sc O V Sc O O O Sc O O O O O V O O O O O V O V Sc O", "tags": "110010010100100011101110111010101001111001101001011001010110000100111010212121212121211122222212111112212222111211112111111211222211222212212122111111111111111111111111", "positions_angstrom": [[8.156, 3.52, 13.768], [4.219, 8.691, 9.694], [0.344, 5.976, 6.088], [9.718, 9.804, 5.277], [1.168, 2.825, 12.909], [4.152, 6.838, 7.775], [7.251, 0.693, 5.161], [9.101, 4.319, 11.18], [0.529, 8.757, 7.395], [6.785, 9.721, 11.233], [0.458, 9.596, 8.768], [3.5, 6.407, 6.348], [3.177, 5.177, 11.042], [6.832, 5.11, 6.638], [0.654, 3.058, 7.82], [5.507, 4.121, 6.507], [6.815, 10.245, 9.69], [9.386, 8.399, 11.035], [7.908, 5.598, 9.006], [6.113, 8.684, 7.781], [2.992, 2.107, 8.398], [4.057, 3.161, 9.046], [8.136, 5.513, 10.594], [4.323, 5.068, 5.891], [0.299, 8.347, 11.846], [1.592, 9.269, 11.482], [4.487, 10.163, 17.268], [5.189, 3.599, 8.015], [1.405, 1.993, 8.771], [5.562, 2.706, 5.635], [7.888, 2.026, 11.309], [8.28, 10.356, 7.364], [6.168, 0.234, 12.355], [6.818, 10.139, 8.048], [4.544, 0.043, 5.245], [1.806, 1.707, 11.897], [0.997, 10.322, 16.044], [5.841, 8.399, 11.526], [9.649, 9.021, 9.55], [5.759, 1.071, 5.798], [3.595, 9.379, 7.395], [6.793, 4.888, 11.282], [4.87, 2.524, 10.294], [9.48, 6.137, 7.018], [8.82, 2.24, 18.297], [8.721, 3.647, 7.368], [3.735, 7.748, 5.386], [1.651, 9.35, 9.854], [0.486, 8.895, 5.761], [1.396, 2.194, 10.393], [8.728, 6.936, 11.036], [1.92, 6.02, 6.566], [4.563, 8.34, 8.199], [3.778, 4.127, 12.098], [1.916, 9.595, 5.316], [3.207, 4.468, 9.583], [0.292, 7.362, 5.192], [4.296, 8.083, 11.166], [4.547, 2.718, 11.863], [8.717, 0.44, 5.893], [3.476, 9.358, 5.767], [0.119, 4.393, 5.61], [10.071, 3.192, 6.604], [9.048, 4.457, 14.784], [9.642, 1.796, 5.891], [0.574, 0.648, 8.392], [1.249, 0.218, 12.134], [3.404, 1.612, 12.212], [5.844, 2.866, 12.801], [8.234, 5.179, 7.505], [8.286, 9.365, 11.709], [5.866, 0.78, 7.394], [6.734, 6.238, 21.989], [4.052, 6.504, 11.095], [4.985, 7.352, 21.698], [6.655, 5.941, 16.663], [6.733, 4.865, 23.462], [4.961, 7.268, 19.108], [1.487, 3.574, 23.09], [9.699, 7.241, 17.144], [3.236, 4.865, 23.46], [6.173, 8.871, 19.16], [8.486, 8.825, 23.085], [4.988, 3.71, 19.419], [1.488, 10.08, 21.503], [9.479, 8.888, 19.348], [8.663, 4.094, 19.456], [0.229, 3.668, 19.306], [3.234, 6.238, 21.987], [3.235, 10.115, 23.461], [10.235, 0.992, 21.985], [10.235, 4.868, 23.462], [3.236, 2.424, 23.516], [6.736, 7.674, 23.514], [1.549, 5.347, 19.289], [1.487, 4.829, 21.506], [3.726, 1.473, 16.582], [3.392, 6.129, 19.913], [6.858, 3.458, 19.882], [4.783, 1.99, 18.343], [7.348, 7.746, 17.127], [8.484, 4.83, 21.507], [8.486, 3.574, 23.089], [4.062, 3.253, 15.783], [10.235, 2.426, 23.514], [3.234, 7.674, 23.512], [4.985, 2.103, 21.699], [10.235, 7.677, 23.513], [1.381, 7.446, 18.903], [2.509, 10.521, 15.468], [1.34, 9.635, 17.567], [8.484, 10.079, 21.501], [10.506, 0.808, 19.838], [9.939, 6.002, 19.825], [5.501, 5.19, 15.203], [5.21, 4.997, 17.967], [8.485, 7.354, 21.698], [8.503, 10.465, 17.272], [7.43, 2.208, 15.956], [8.593, 10.685, 19.246], [10.293, 5.074, 13.9], [3.569, 8.799, 19.476], [1.641, 9.305, 19.542], [6.735, 0.989, 21.989], [1.852, 5.483, 17.317], [2.863, 3.646, 19.504], [10.234, 10.118, 23.455], [1.486, 8.824, 23.086], [4.985, 10.076, 21.504], [1.487, 2.106, 21.698], [8.504, 7.235, 18.878], [1.561, 2.166, 19.228], [4.986, 4.827, 21.504], [6.736, 2.424, 23.515], [6.736, 10.115, 23.46], [4.986, 8.822, 23.088], [8.077, 5.22, 17.986], [8.485, 2.105, 21.698], [3.235, 0.989, 21.99], [1.098, 7.457, 16.898], [1.485, 7.354, 21.697], [4.978, 10.463, 19.228], [10.234, 6.24, 21.99], [4.986, 3.573, 23.087], [5.841, 3.206, 14.812], [4.771, 7.202, 17.06], [7.732, 3.433, 12.004], [3.608, 5.389, 16.087], [9.638, 3.476, 15.954], [3.042, 8.734, 11.991], [5.092, 8.946, 14.281], [3.956, 8.764, 15.9], [1.663, 5.402, 11.66], [5.268, 1.084, 14.943], [1.96, 1.838, 17.386], [10.378, 0.991, 15.889], [2.65, 7.318, 15.602], [1.288, 4.563, 13.186], [2.963, 0.722, 19.878], [8.139, 5.644, 15.304], [2.398, 4.886, 14.314], [6.753, 6.462, 19.869], [6.776, 0.782, 19.894], [8.939, 1.926, 16.586], [0.238, 8.965, 15.501], [6.051, 10.306, 14.078], [8.697, 8.864, 16.088], [7.549, 9.868, 14.679]]}, "run_times": ["melt and quench of 2 cells with the learned potential PET-MAD, 64 runs (168 atoms): 1,994 to 5,073 s each on 4 vCPUs (AMD EPYC, Intel Xeon).", "r²SCAN relaxation, 128 runs (168 atoms): 128 to 999 s each on 16 vCPUs (AMD EPYC, Intel Xeon).", "HSE06 single point, 4 runs (168 atoms): 721 to 1,553 s each on 16 vCPUs (AMD EPYC, Intel Xeon)."]}